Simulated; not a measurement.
{"formula": "BaBeNpN3", "space_group": "P-1", "property": "Mössbauer parameters", "of": {"nucleus": "237Np"}, "method": {"name": "r²SCAN", "program": "dft", "known_error": "In our tests its isomer shifts missed 6 measured ones by 6 mm/s on average, of a range of 92."}, "notes": ["The parameters are for atoms at rest. They are calculated with harder PAW data than usual. Velocities are for the γ ray of 59.54 keV. The coupling is eQVzz, for the ground level's tabulated quadrupole moment Q of +3886 mb (Stone, IAEA, INDC(NDS)-0833, 2021).", "The isomer shift is against NpAl₂, from the density at the nucleus by a straight line that is fitted to the measured shifts of 6 sites. So few sites, of which only one is in a metal, make the known error itself unsure. The one of Np(VI) was missed by 16 mm/s when it was left out of the fit. We haven't compared this nucleus's calculated couplings with measured ones.", "Spin–orbit coupling is left out, which can move the gradients at and beside Np. In our tests it moved some heavy elements' by next to nothing, and Bi's in Bi₂Se₃ by over half.", "The gradients are those of the magnetic state, whose order, uneven filling of the orbitals or slight distortion can give a site a gradient or an asymmetry that the structure's symmetry forbids.", "The remaining notes are on the crystal's structure and ground state.", "A partly filled 5f shell has several states in r²SCAN, and a calculation can end in one that is up to 0.1 eV per atom above the lowest, with another gap and another ranking of the magnetic orders. An order of the 5f electrons can distort a crystal far more here than it really does: in our tests it strained a cubic one by 3.5%.", "The ground state's moments on neptunium are the spins alone, without the orbital moments that spin–orbit coupling brings. The real moments on neptunium, and their order, may be quite different, or they may vanish.", "r²SCAN puts the filled 5f levels of neptunium too high and the empty ones too low, so the real gap may be much wider than r²SCAN's.", "With spin–orbit coupling a gap in r²SCAN is usually too narrow, so it needn't be nearer the real one than the gap without.", "r²SCAN can choose the wrong magnetic order, or give one to a crystal that really has none."], "caution": "The crystal's structure or ground state is in some doubt; see the notes after the results.", "values": {"sites": {"Np": {"isomer_shift_mm_per_s": -28, "quadrupole_coupling_mm_per_s": null}}}, "structure": {"cell": {"a": 3.599, "b": 7.328, "c": 7.66, "alpha": 70.93, "beta": 88.38, "gamma": 88.32}, "sites": [["Ba", "2i", 0.2138, 0.2445, 0.2953], ["Be", "2i", 0.3049, 0.6121, 0.4445], ["Np", "2i", 0.2539, 0.1629, 0.8201], ["N", "2i", 0.2395, 0.8452, 0.3713], ["N", "2i", 0.2565, 0.8699, 0.9544], ["N", "2i", 0.3017, 0.4596, 0.6601]], "relaxed_in": "r²SCAN", "starting_structure": "a calculated one from the Alexandria database"}, "ground_state": {"method": "r²SCAN", "program": "dft", "energy_above_hull_meV_per_atom": 28, "magnetic_order": "ferromagnetic", "kind_of_order_is_decided_in_this_method": false}, "notes_on_the_results": {"notes": ["At Np the calculation gives a quadrupole coupling eQVzz of +101.74 mm/s, from Vzz = +52.0 at 52° to its shortest bond (to N) and η = 0.38, with Vzz in 10²¹ V/m².", "No quadrupole coupling is given as a value, since the f shell may be partly filled, and this calculation can't be relied on for which of its orbitals are filled.", "No hyperfine field is given, since at Np it usually comes mostly from the 5f electrons' orbital moment, which needs spin–orbit coupling.", "The remaining notes are on the crystal's structure and ground state.", "The crystal's relaxation began in space group P2_1/m with 12 atoms in the primitive cell, and didn't keep that symmetry.", "The magnetic order is undecided, since an order that lay near or below parallel spins in rougher runs has no final run on this structure."]}, "run_times": {"this_property": ["r²SCAN single point with electric field gradients, with its SCF unconverged (24 atoms, 288 k-points, spin-polarised, 800 eV cutoff): 19 min on 16 vCPUs (AMD EPYC).", "r²SCAN single point with electric field gradients (24 atoms, 288 k-points, spin-polarised, 800 eV cutoff): 41 min on 32 vCPUs (Intel Xeon).", "Together these used 27 vCPU-hours."]}}